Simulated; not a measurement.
{"formula": "NiPt", "space_group": "Pmmn", "property": "orbital make-up of the electronic states", "method": {"name": "r²SCAN, with Löwdin's projections of the states", "program": "our DFT code", "known_error": "In our tests on 61 crystals, our DFT code and VASP agreed within 0.05 eV on a centre and 1 point on a share nine times in ten, but another choice of orbitals often changes a share by 10 to 60% of itself, and typically moves a centre by 0.1 eV, or by 0.3 for an early metal's d and 0.7 for a metal's p."}, "notes": ["Our DFT code projects the states on free atoms' orbitals, made orthogonal by Löwdin's method, and our own script averages over energy, so counts and shares are approximate.", "A shell's centre is the mean energy of the middle 80% of its filled states, over all its element's atoms, and its marks are the means around their 10% and 90% points. Its count includes its share of the bonds, so a formally empty shell has one too.", "Energies are from the Fermi level, and states are counted down to −12 eV. A shell may have gaps between its marks, so its centre is a mean and needn't be a level. Weight in a distant band can pull a mark far out, and the centre too.", "Densities of states are of both spins, and are converged to about 5%, except beside narrow peaks and in dips. Those at the Fermi level are averaged over about 0.1 eV, so beside a steep edge they take in its tail.", "The rest of the states lies in shells that aren't named, such as most elements' outer s, or in no orbital, as between the atoms. Most metals' empty p shells aren't projected on, so their neighbours' counts and shares take in part of that weight.", "These states are calculated without spin–orbit coupling, which would split Pt 5d.", "The remaining notes are on the crystal's structure and ground state.", "r²SCAN can give a metal moments that are too large, or that the real one lacks, and can choose the wrong order."], "caution": "The crystal's structure or ground state is in some doubt; see the notes after the results.", "structure": {"origin_choice": 2, "cell": {"a": 2.694, "b": 3.711, "c": 5.286}, "sites": [["Ni", "2a", 0.25, 0.25, 0.1226], ["Pt", "2a", 0.25, 0.25, 0.645]], "relaxed_in": "r²SCAN", "starting_structure": "a calculated one from the Alexandria database"}, "values": {"filled_shells": {"Ni 3d": {"electrons_per_atom": 8.7, "centre_eV": -2.18, "lower_mark_eV": -4.3, "upper_mark_eV": -0.7}, "Pt 5d": {"electrons_per_atom": 9.0, "centre_eV": -3.75, "lower_mark_eV": -6.2, "upper_mark_eV": -0.9}}, "states_at_the_fermi_level_per_eV_per_atom": 1.11, "mean_states_per_eV_per_atom_in_ranges_from_the_fermi_level": {"−1.5 to 0 eV": 1.54, "−0.3 to 0 eV": 1.0, "0 to 0.3 eV": 1.19, "0 to 1.5 eV": 0.64}, "shares_at_the_fermi_level_percent": {"Ni 3d": 63, "Pt 5d": 30, "the rest": 7}, "states_at_the_fermi_level_per_eV_per_atom_of_its_element": {"Ni 3d": 1.4, "Pt 5d": 0.66}}, "ground_state": {"method": "r²SCAN", "program": "our DFT code", "energy_above_hull_meV_per_atom": 60, "magnetic_order": "ferromagnetic"}, "notes_on_the_results": {"notes": ["Within 1.5 eV of the Fermi level the density of states, per eV and atom and averaged over about 0.1 eV, is highest (2.01) at −1.20 eV. Within 1.5 eV of the Fermi level it is lowest (0.28) at the upper end of that range.", "The remaining notes are on the crystal's structure and ground state.", "The crystal lies 60 meV per atom above another structure of this formula, one from the Materials Project in space group P4/mmm."]}, "run_times": {"this_property": ["Our DFT code, r²SCAN single point with density of states (4 atoms, 910 k-points, 5,616-point k-mesh for the density of states, spin-polarised): 29 s on 16 vCPUs (AMD EPYC)."]}}